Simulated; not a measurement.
{"formula": "Ir0.746Rh0.254", "space_group": "Fm-3m", "property": "random alloy", "of": {"alloy": "Ir1-xRhx", "x": 0.254}, "method": {"name": "r²SCAN on a special quasirandom cell of 63 atoms, at 0 K and without the entropy of mixing", "program": "The DFT code, and icet 4.0 for the arrangement", "known_error": "In our tests on six alloys of two metals, the mixing energy missed the measured or fitted one by 17 meV per atom on average, and by 48 in Cu–Au."}, "notes": ["Neither end member was found to have moments, and the cell was calculated without spin.", "The distances are means over each shared site's 12 nearest atoms.", "The formation energy is relative to fcc Ir and fcc Rh.", "Our list of phases has no other structure of this formula, so none was compared."], "structure": {"cell": {"a": 3.832}, "sites": [[{"Ir": 0.746, "Rh": 0.254}, "4a", 0, 0, 0]], "relaxed_in": "r²SCAN", "starting_structure": "one between the relaxed Ir and Rh, both begun in the structure of Ir, which is a measured one from the Crystallography Open Database"}, "values": {"mixing_energy_meV_per_atom": -17.9, "interaction_parameter_eV_per_shared_site": -0.094, "formation_energy_eV_per_atom": -0.018, "density_g_per_cm3": 20.01, "volume_Å3_per_atom": 14.07, "volume_above_vegards_law_percent": -0.1, "mean_nearest_neighbour_distances_Å": {"Ir–Ir": 2.71, "Ir–Rh": 2.71, "Rh–Rh": 2.71}}, "ground_state": {"method": "r²SCAN", "program": "dft", "energy_above_hull_meV_per_atom": 4}, "notes_on_the_results": {"notes": ["Among measured and predicted phases the hull is of RhIr2 (Immm) and RhIr8 (I4/mmm), and lies 22 meV per atom below the end members in this structure, from which the mixing energy is taken.", "The mixing energy takes the end members on their usual meshes, and would be −17.0 meV per atom with them on the cell's own k-points. In our tests on small cells of metals, the k-points left errors of up to 4 meV per atom in the mixing energy.", "The structure is the supercell's average, in Ir's symmetry, and the atoms lie up to 0.02 Å from its sites. A learned potential took the relaxation's first steps, and DFT finished it."]}, "run_times": {"this_property": ["r²SCAN single point, 12 runs: from 1 s (1 atom, 16×16×16 k-mesh, light settings) to 24 s (1 atom, 7,560 k-points) on 4 vCPUs (AMD EPYC), summing to 87 s.", "r²SCAN single point (63 atoms, 120 k-points): 26 min on 16 vCPUs (AMD EPYC).", "r²SCAN relaxation, 4 runs (1 atom): from 4 s (18×18×18 k-mesh, 5 steps) to 6 s (19×19×19 k-mesh, 4 steps) on 4 vCPUs (AMD EPYC), summing to 20 s.", "r²SCAN relaxation (63 atoms, 48 k-points, 4 steps): 35 min on 16 vCPUs (AMD EPYC).", "r²SCAN single point with band energies, 2 runs (1 atom, bands at 413 k-points): 2 s (14×14×14 k-mesh) and 2 s (15×15×15 k-mesh) on 4 vCPUs (AMD EPYC).", "r²SCAN single point with density of states (1 atom, 21×21×21 k-mesh): 2 s on 4 vCPUs (AMD EPYC).", "r²SCAN+SOC single point with density of states (1 atom, 21×21×21 k-mesh): 8 s on 4 vCPUs (AMD EPYC).", "The learned potential PET-MAD, first guess at the structure, which DFT may not use (1 atom): 12 s on 4 vCPUs (AMD EPYC).", "The learned potential PET-MAD, relaxations of the shaken end members, with the choice of their supercell (63 atoms): 55 s on 4 vCPUs (AMD EPYC).", "icet and the learned potential PET-MAD, search for a special quasirandom structure, and its relaxation to start DFT from (63 atoms): 34 s on 4 vCPUs (AMD EPYC).", "Together these used 16 vCPU-hours.", "Of these, the runs added for a random alloy's supercell used 16 vCPU-hours.", "Its runs, timed or not, include those on its pure end members."]}}